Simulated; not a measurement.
{"formula": "MnCoSi0.75Ge0.25", "space_group": "Pnma", "property": "random alloy", "of": {"alloy": "MnCoSi1-xGex", "x": 0.25}, "method": {"name": "r²SCAN on a special quasirandom cell of 60 atoms, at 0 K and without the entropy of mixing", "program": "The DFT code, and icet 4.0 for the arrangement", "known_error": "We have no test on such alloys, and in our tests on eight alloys of two metals, the mixing energy missed the measured or fitted one by 17 meV per atom on average, and by 48 in Cu–Au."}, "notes": ["The cell's spins were started in the ferromagnetic order that was found for MnCoSi, but any on Ge as they lie in MnCoGe. No other start was tried, so a lower state may exist, and a real alloy's spins may be disordered. The mixing energy is taken from each end member's own lowest state, which for MnCoGe is ferromagnetic.", "In our tests on metals, r²SCAN made strong magnets' moments 14% too large on average, and gave moments to many that have no magnetic order, which can also shift a mixing energy.", "The distances are means over each shared site's 9 nearest atoms.", "r²SCAN puts the magnetic metals Cr, Fe and Co too low in energy beside many of their compounds, so one that has been made can seem unstable, most of all where that element is among its competing phases. In our tests, the formation energies of CoSb, Co₂P, Zr₂Co, HfCo₂, FeGe, FeSi and Cr₃Si lay about 0.1 to 0.2 eV per atom above measured ones, but those of Pt's alloys with Cr or Fe (CrPt₃, FePt, FePt₃ and Fe₃Pt) lay about as far below."], "values": {"mixing_energy_meV_per_atom": 1.6, "interaction_parameter_eV_per_shared_site": 0.026, "formation_energy_eV_per_atom": -0.401, "net_spin_moment_μB_per_atom": 1.33, "mean_sizes_of_spin_moments_in_atomic_spheres_μB": {"Mn": 3.41, "Co": 0.82, "Si": 0.1, "Ge": 0.09}, "density_g_per_cm3": 6.92, "volume_Å3_per_atom": 12.25, "volume_above_vegards_law_percent": 0.0, "mean_nearest_neighbour_distances_Å": {"Mn–Si": 2.56, "Mn–Ge": 2.59, "Co–Si": 2.25, "Co–Ge": 2.31}}, "structure": {"cell": {"a": 5.795, "b": 3.738, "c": 6.782}, "sites": [["Mn", "4c", 0.0159, 0.25, 0.1888], ["Co", "4c", 0.1619, 0.25, 0.5579], [{"Si": 0.75, "Ge": 0.25}, "4c", 0.2747, 0.25, 0.8792]], "relaxed_in": "r²SCAN", "starting_structure": "one between the relaxed MnCoSi and MnCoGe, both begun in the structure of MnCoSi, which is a measured one from the Crystallography Open Database"}, "ground_state": {"method": "r²SCAN", "program": "dft", "energy_above_hull_meV_per_atom": 20}, "notes_on_the_results": {"notes": ["Among measured and predicted phases the hull is of MnCoSi (Pnma), Co2MnSi (Fm-3m), Mn5Ge3 (P6_3/mcm) and Ge, and lies 18 meV per atom below the end members in this structure, from which the mixing energy is taken.", "The mixing energy takes the end members on the cell's own k-points, and would be 1.7 meV per atom with them on their usual meshes. In our tests on small cells of metals, the k-points left errors of up to 4 meV per atom in the mixing energy.", "The structure is the supercell's average, in MnCoSi's symmetry, and the atoms lie up to 0.07 Å from its sites. A learned potential took the relaxation's first steps, and DFT finished it.", "The formation energy is relative to antiferromagnetic δ-Mn (lower in r²SCAN than its usual form), ferromagnetic fcc Co (lower in r²SCAN than its usual form), diamond Si and diamond Ge.", "Another structure of this formula, one from the Materials Project in space group Pm, is level with the crystal, and has nearly the same volume."]}, "run_times": {"this_property": ["r²SCAN single point, 13 runs (spin-polarised): from 12 s (12 atoms, 72 k-points) to 64 s (12 atoms, 600 k-points) on 4 vCPUs, summing to 7.6 min.", "r²SCAN single point, 2 runs (24 atoms, spin-polarised): 3 s (160 k-points, light settings) and 4 s (300 k-points) on one H100 GPU.", "r²SCAN relaxation (12 atoms, 280 k-points, spin-polarised, 6 steps): 15 s on 16 vCPUs (AMD EPYC).", "r²SCAN relaxation, 2 runs (12 atoms, spin-polarised): 46 s (600 k-points, 5 steps) and 84 s (280 k-points, 6 steps) on 4 vCPUs.", "r²SCAN relaxation (24 atoms, 175 k-points, spin-polarised, 6 steps): 5 s on one H100 GPU.", "r²SCAN single point, 4 runs (spin-polarised, light settings): from 2.2 min (12 atoms, 320 k-points) to 2.8 min (24 atoms, 160 k-points) on 4 vCPUs (Intel Xeon 6975P-C), summing to 10 min.", "r²SCAN single point with band energies (12 atoms, 600 k-points, bands at 256 k-points, spin-polarised): 4 s on one H100 GPU.", "r²SCAN single point with band energies (12 atoms, 600 k-points, bands at 8 k-points, spin-polarised): 47 s on 4 vCPUs (Intel Xeon 6975P-C).", "The learned potential PET-OMat, first guess at the structure, which DFT may not use (12 atoms): 13 s on 4 vCPUs (AMD EPYC).", "r²SCAN single point (12 atoms, 60 k-points, spin-polarised): 23 s on 4 vCPUs (Intel Xeon).", "r²SCAN single point, 22 runs (spin-polarised): from 6 s (12 atoms, 280 k-points, light settings) to 23 min (60 atoms, 140 k-points) on 16 vCPUs, summing to 35 min.", "r²SCAN relaxation, 4 runs (spin-polarised): from 18 s (12 atoms, 240 k-points, 6 steps) to 8.4 min (60 atoms, 60 k-points, 6 steps) on 16 vCPUs, summing to 9.9 min.", "r²SCAN single point with band energies, 3 runs (12 atoms, 540 k-points, spin-polarised): from 23 s (bands at 9 k-points) to 35 s (bands at 256 k-points) on 16 vCPUs, summing to 85 s.", "The learned potential PET-OMat, relaxations of the shaken end members, with the choice of their supercell (60 atoms): 26 s on 4 vCPUs (AMD EPYC).", "icet and the learned potential PET-OMat, search for a special quasirandom structure, and its relaxation to start DFT from (60 atoms): 27 s on 4 vCPUs (AMD EPYC).", "Together these used 14 vCPU-hours and 15 s of an H100.", "Its runs, timed or not, include those on its pure end members."]}}